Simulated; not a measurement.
{"formula": "La2CoCu3Ge4", "space_group": "P-4m2", "property": "electric field gradients and quadrupole couplings", "method": {"name": "r²SCAN", "program": "dft", "known_error": "In our tests on 74 crystals, none a known magnet or with a U, 83 quadrupole couplings lay typically 10% from the measured ones, but small ones can be far off, and in four salts with nearly degenerate d orbitals Fe's Mössbauer splittings were mostly 1.6 to 3 times too large."}, "notes": ["The gradients are those of the magnetic state, whose order, uneven filling of the orbitals or slight distortion can give a site a gradient or an asymmetry that the structure's symmetry forbids. An NQR line leaves out the hyperfine field of that order, which would split it.", "The remaining notes are on the crystal's structure and ground state.", "r²SCAN puts the magnetic metals Cr, Fe and Co too low in energy beside many of their compounds, so one that has been made can seem unstable, most of all where that element is among its competing phases.", "r²SCAN can give a metal moments that are too large, or that the real one lacks, and can choose the wrong order."], "caution": "Some of these results are doubtful; see the notes after them.", "structure": {"cell": {"a": 4.232, "c": 10.054}, "sites": [["La", "2g", 0, 0.5, 0.2468], ["Co", "1a", 0, 0, 0], ["Cu", "1b", 0.5, 0.5, 0], ["Cu", "2g", 0, 0.5, 0.6278], ["Ge", "1c", 0.5, 0.5, 0.5], ["Ge", "1d", 0, 0, 0.5], ["Ge", "2g", 0, 0.5, 0.8729]], "relaxed_in": "r²SCAN", "starting_structure": "a calculated one from the Alexandria database"}, "values": {"sites": null}, "ground_state": {"method": "r²SCAN", "program": "dft", "energy_above_hull_meV_per_atom": 42, "magnetic_order": "antiferromagnetic"}, "notes_on_the_results": {"notes": ["The gradients are for atoms at rest. Vzz is the tensor's principal value of largest size, in 10²¹ V/m², and η its asymmetry. C_Q is the size of eQVzz/h, for ⁶³Cu, which has spin 3/2 and Q = −220 mb (Stone, IAEA, INDC(NDS)-0833, 2021). A site's number counts its element's sites in the structure's order. None is given as a value, since a gradient at Cu didn't settle.", "At Cu1, Vzz = −0.72 along c and η = 0, so ⁶³Cu has C_Q = 3.84 MHz and its NQR line at 1.92 MHz.", "The gradient at Cu2 didn't settle, since its Vzz of about −0.09 changes by 0.04 on a coarser mesh of k-points.", "By Löwdin's projections, Cu1's d orbitals hold 9.68 electrons, and dxy + dx²−y² − (dxz + dyz)/2 − dz² is 0.00, with z along the axis of Vzz. These counts move charge from anions to cations, so they compare only between sites with like neighbours, and to about 0.03 electron. A positive imbalance makes Vzz more positive, but uneven p orbitals, which aren't counted, often outweigh it.", "Vzz at other sites: La +3.44, Co −3.58, Ge1 −12.6, Ge2 −12.9, Ge3 +2.33.", "At another element's site that isn't called unsure, a coarser mesh of k-points may change the gradient by up to a quarter, or by 0.04 × 10²¹ V/m² where it is small."]}, "run_times": {"this_property": ["r²SCAN single point with electric field gradients, 2 runs (20 atoms, spin-polarised): 2.1 min (294 k-points) and 3.0 min (512 k-points) on 16 vCPUs (AMD EPYC).", "r²SCAN single point (20 atoms, 288 k-points, spin-polarised): 2.5 min on 16 vCPUs (AMD EPYC).", "Together these used 2.0 vCPU-hours."]}}